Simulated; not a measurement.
{"formula": "Mg4GaSn3", "space_group": "P4/mmm", "property": "relaxed structure and formation energy", "method": {"name": "r²SCAN", "program": "dft", "known_error": "On alloys and other crystals with few anions or none in our tests, it missed measured formation enthalpies by 0.05 eV per atom and volumes by 1.5% on average. Its competing phases and elements may have used any of our builds. Put on one zero, their energies agreed within 0.13 meV per atom in nine of ten, but about one magnetic run in fifty ended in another state."}, "notes": ["The values with spin–orbit coupling rest on a further run, with no atom moved. All the others leave it out.", "The hull is built from a list of measured and predicted phases of these elements, in the same method. Most of those were relaxed by a learned potential and then loosely by DFT, which in a few left the potential's cell as it was.", "The states at the Fermi level are averaged over about 0.1 eV.", "A label such as Mg1 counts that element's sites, in the structure's order.", "The formation energy is relative to hcp Mg, α-Ga and grey Sn.", "Our list of phases has no other structure of this formula, so none was compared.", "r²SCAN puts grey tin, the reference for Sn, about 0.1 eV per atom too far below white tin, the metal (against the real difference in Mehl et al., arXiv:2010.07168). So a metal's formation energy can be about 0.1 eV too high for each Sn atom, as our fit to measured intermetallics also finds, with a wide scatter. That changes its energy above the hull only where elemental Sn is a competing phase."], "caution": "Some of these results are doubtful; see the notes after them.", "values": {"formation_energy_eV_per_atom": -0.085, "energy_above_hull_meV_per_atom": 115, "cohesive_energy_eV_per_atom": 2.52, "band_gap_eV": 0.0, "states_at_fermi_level_per_eV_per_atom": 0.36, "unenhanced_sommerfeld_coefficient_mJ_per_K2_per_mol_of_atoms": 0.85, "density_g_per_cm3": 4.87, "volume_Å3_per_atom": 22.31, "magnetic_order": "none", "formation_energy_with_spin_orbit_eV_per_atom": -0.084, "band_gap_with_spin_orbit_eV": 0.0, "states_at_fermi_level_with_spin_orbit_per_eV_per_atom": 0.36, "dimensions_of_bonding": 3, "is_polar": false, "nearest_neighbours_Å": {"Mg–Ga": 2.92, "Mg–Sn": 3.17}, "neighbours": {"Mg1": "4 Ga at 2.92 Å, 4 Sn at 3.22 Å and 4 Mg at 3.27 Å", "Mg2": "8 Sn at 3.17 Å and 4 Mg at 3.27 Å", "Ga": "8 Mg at 2.92 Å and 4 Ga at 3.27 Å [distorted cuboctahedron]", "Sn1": "8 Mg at 3.17 Å and 4 Sn at 3.27 Å [cuboctahedron]", "Sn2": "8 Mg (4 at 3.17 and 4 at 3.22 Å) and 4 Sn at 3.27 Å [cuboctahedron]"}, "lowest_mixture_of_other_formulas": [{"formula": "Mg2Sn", "space_group": "Fm-3m", "share_of_atoms": 0.675, "formation_energy_eV_per_atom": -0.26, "structure_is_from": "the Materials Project"}, {"formula": "Mg2Ga5", "space_group": "I4/mmm", "share_of_atoms": 0.175, "formation_energy_eV_per_atom": -0.137, "structure_is_from": "the Materials Project"}, {"formula": "Sn", "share_of_atoms": 0.15}], "energy_above_that_mixture_meV_per_atom": 115}, "structure": {"cell": {"a": 3.266, "c": 16.74}, "sites": [["Mg", "2g", 0, 0, 0.1067], ["Mg", "2g", 0, 0, 0.3704], ["Ga", "1c", 0.5, 0.5, 0], ["Sn", "1d", 0.5, 0.5, 0.5], ["Sn", "2h", 0.5, 0.5, 0.2407]], "relaxed_in": "r²SCAN", "before_relaxation": {"source": "a calculated one from the Alexandria database", "space_group": "P4/mmm", "cell": {"a": 3.688, "c": 13.602}, "sites": [["Mg", "2g", 0, 0, 0.1121], ["Mg", "2g", 0, 0, 0.3691], ["Ga", "1c", 0.5, 0.5, 0], ["Sn", "1d", 0.5, 0.5, 0.5], ["Sn", "2h", 0.5, 0.5, 0.2421]]}}, "notes_on_the_results": {"notes": ["DFT reaches this structure both by itself and after a learned potential has taken the relaxation's first steps. No distortion of lower symmetry was looked for, except any that an order of spins or orbitals brings, so the crystal may be unstable against one.", "The crystal's relaxation moved far from the starting structure.", "No moments survive from a start with parallel spins."]}, "run_times": {"relaxation_and_ground_state": ["The learned potential PET-MAD, first guess at the structure, which DFT may not use (8 atoms): 9 s on 4 vCPUs (AMD EPYC).", "r²SCAN single point, 5 runs (8 atoms): from 8 s (256 k-points, light settings) to 21 s (484 k-points) on 4 vCPUs (Intel Xeon), summing to 64 s.", "r²SCAN relaxation, 4 runs (8 atoms): from 12 s (98 k-points, 2 steps) to 27 s (100 k-points, 16 steps) on 4 vCPUs (Intel Xeon), summing to 73 s.", "r²SCAN single point with band energies (8 atoms, 288 k-points, bands at 141 k-points): 8 s on 16 vCPUs (Intel Xeon).", "r²SCAN single point with density of states (8 atoms, 98 k-points, 784-point k-mesh for the density of states): 12 s on 4 vCPUs (Intel Xeon).", "r²SCAN+SOC single point with density of states (8 atoms, 98 k-points, 784-point k-mesh for the density of states): 12 s on 16 vCPUs (Intel Xeon).", "Together these used 16 vCPU-minutes."]}}